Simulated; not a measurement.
{"formula": "CrB2", "space_group": "P6/mmm", "property": "Raman spectrum", "method": {"name": "harmonic modes at Γ, from force constants by displacements in r²SCAN", "program": "The DFT code, with our own scripts for the modes and their symmetries", "known_error": "In our tests on 8 metals, half of 23 measured Raman lines were met within 2.1%, but three were 13 to 15% off."}, "notes": ["The lines' areas aren't calculated.", "The magnetic order has less symmetry than the atoms, and the modes are averaged over its domains, so any splitting that it causes is left out.", "Scattering by magnons is left out.", "The k-points can move a metal's low modes far: in our tests a denser mesh raised one by half in one metal, and made a large imaginary one real in another.", "The remaining notes are on the crystal's structure and ground state.", "A non-collinear magnetic order, of which none was calculated, may be lower.", "r²SCAN can give a metal moments that are too large, or that the real one lacks, and can choose the wrong order."], "caution": "Some of these results are doubtful; see the notes after them.", "structure": {"cell": {"a": 2.964, "c": 3.082}, "sites": [["Cr", "1a", 0, 0, 0], ["B", "2d", "1/3", "2/3", 0.5]], "relaxed_in": "r²SCAN", "starting_structure": "a measured one from the Crystallography Open Database"}, "values": {"lines_allowed_by_symmetry": 1, "strongest_line_cm-1": 916, "strongest_line_percent_of_area": null, "strongest_line_efficiency_1e-9_per_cm_per_sr": null, "total_efficiency_1e-9_per_cm_per_sr": null, "lines": [{"frequency_cm-1": 916, "symmetry": "E2g", "kinetic_energy_and_motion": "B 100%; stretches B–B"}], "optical_modes_by_where_symmetry_allows_them": {"Raman": "E2g", "infrared": "A2u + E1u", "neither Raman nor infrared": "B1g"}}, "ground_state": {"method": "r²SCAN", "program": "dft", "energy_above_hull_meV_per_atom": 0, "magnetic_order": "antiferromagnetic"}, "notes_on_the_results": {"notes": ["In r²SCAN the crystal has no gap, so any laser would be in resonance.", "A separate calculation of its harmonic spectrum, by frozen waves, found no imaginary mode at its own wavevectors.", "The remaining notes are on the crystal's structure and ground state.", "In its magnetic order, a distortion strains the crystal by up to 0.5%, which is averaged out in the structure that is given."]}, "run_times": {"this_property": ["r²SCAN finite-difference Γ-point phonons with their ground state (6 atoms, 1,848 k-points, spin-polarised): 1.7 min on 16 vCPUs (Intel Xeon)."]}}